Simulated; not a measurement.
{"formula": "ScPt2Si2", "space_group": "C2/m", "property": "orbital make-up of the electronic states", "method": {"name": "r²SCAN, with Löwdin's projections of the states", "program": "our DFT code", "known_error": "In our tests on 61 crystals, our DFT code and VASP agreed within 0.05 eV on a centre and 1 point on a share nine times in ten, but another choice of orbitals often changes a share by 10 to 60% of itself, and typically moves a centre by 0.1 eV, or by 0.3 for an early metal's d and 0.7 for a metal's p."}, "notes": ["Our DFT code projects the states on free atoms' orbitals, made orthogonal by Löwdin's method, and our own script averages over energy, so counts and shares are approximate.", "A shell's centre is the mean energy of the middle 80% of its filled states, over all its element's atoms, and its marks are the means around their 10% and 90% points. Its count includes its share of the bonds, so a formally empty shell has one too.", "Energies are from the Fermi level, and states are counted down to −12 eV, or −17 for Sc 3d and Si 3p. A shell may have gaps between its marks, so its centre is a mean and needn't be a level. Weight in a distant band can pull a mark far out, and the centre too.", "Densities of states are of both spins, and are converged to about 5%, except beside narrow peaks and in dips. Those at the Fermi level are averaged over about 0.1 eV, so beside a steep edge they take in its tail.", "The rest of the states lies in shells that aren't named, such as most elements' outer s, or in no orbital, as between the atoms. Most metals' empty p shells aren't projected on, so their neighbours' counts and shares take in part of that weight.", "The d shell of Sc is wide enough to take in part of the neighbours' states, so its weight in the filled states and at the Fermi level can be too high.", "These states are calculated without spin–orbit coupling, which would split Pt 5d."], "caution": "The crystal's structure or ground state is in some doubt; see the notes after the results.", "values": {"filled_shells": {"Sc 3d": {"electrons_per_atom": 1.8, "centre_eV": -2.45, "lower_mark_eV": -7.0, "upper_mark_eV": -0.4}, "Pt 5d": {"electrons_per_atom": 9.0, "centre_eV": -4.64, "lower_mark_eV": -7.0, "upper_mark_eV": -2.4}, "Si 3p": {"electrons_per_atom": 3.0, "centre_eV": -4.55, "lower_mark_eV": -8.1, "upper_mark_eV": -1.1}}, "states_at_the_fermi_level_per_eV_per_atom": 0.31, "mean_states_per_eV_per_atom_in_ranges_from_the_fermi_level": {"−1.5 to 0 eV": 0.4, "−0.3 to 0 eV": 0.28, "0 to 0.3 eV": 0.36, "0 to 1.5 eV": 0.41}, "shares_at_the_fermi_level_percent": {"Sc 3d": 35, "Si 3p": 25, "Pt 5d": 21, "the rest": 19}, "states_at_the_fermi_level_per_eV_per_atom_of_its_element": {"Sc 3d": 0.55, "Pt 5d": 0.17, "Si 3p": 0.19}}, "structure": {"cell": {"a": 5.42, "b": 6.67, "c": 5.162, "beta": 117.89}, "sites": [["Sc", "2a", 0, 0, 0], ["Pt", "4h", 0, 0.2186, 0.5], ["Si", "4i", 0.4021, 0, 0.7435]], "relaxed_in": "r²SCAN", "starting_structure": "a calculated one from the Alexandria database"}, "ground_state": {"method": "r²SCAN", "program": "our DFT code", "energy_above_hull_meV_per_atom": 58, "magnetic_order": "none"}, "notes_on_the_results": {"notes": ["Within 1.5 eV of the Fermi level the density of states, per eV and atom and averaged over about 0.1 eV, is highest (0.57) at the lower end of that range. Within 1.5 eV of the Fermi level it is lowest (0.27) at −0.15 eV.", "The remaining notes are on the crystal's structure and ground state.", "Another structure of this formula, one built by analogy with a form of YPt₂Si₂, in space group P4/nmm, lies 28 meV per atom below the crystal."]}, "run_times": {"this_property": ["Our DFT code, r²SCAN single point with density of states (5 atoms, 648 k-points, 4,335-point k-mesh for the density of states): 11 s on 16 vCPUs (AMD EPYC)."]}}